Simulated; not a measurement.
{"formula": "NaCaSb", "space_group": "P-62m", "property": "Mössbauer parameters", "of": {"nucleus": "121Sb"}, "method": {"name": "r²SCAN+rVV10", "program": "dft", "known_error": "In our tests its isomer shifts missed 16 measured ones by 0.5 mm/s on average, and its quadrupole couplings missed 83 measured ones of various elements, three of them Sb's, by 10% in the median."}, "notes": ["The parameters are for atoms at rest. Velocities are for the γ ray of 37.13 keV. The coupling is eQVzz, for the ground level's tabulated quadrupole moment Q of −543 mb (Stone, IAEA, INDC(NDS)-0833, 2021). A site's number counts its element's sites in the structure's order.", "The isomer shift is against InSb, from the density at the nucleus by a straight line that is fitted to the measured shifts of 16 sites. In our tests that line put InSb itself at +0.47 mm/s, and not at zero. How well it ranks similar crystals hasn't been tested.", "Spin–orbit coupling is left out, which can move the gradients at and beside Sb. In our tests it moved some heavy elements' by next to nothing, and Bi's in Bi₂Se₃ by over half.", "The remaining notes are on the crystal's structure and ground state.", "The gap in r²SCAN+rVV10 is typically 20 to 30% too narrow, by our tests.", "With spin–orbit coupling a gap in r²SCAN+rVV10 is usually too narrow, so it needn't be nearer the real one than the gap without."], "structure": {"cell": {"a": 7.962, "c": 4.675}, "sites": [["Na", "3f", 0.2433, 0, 0], ["Ca", "3g", 0.5844, 0, 0.5], ["Sb", "1b", 0, 0, 0.5], ["Sb", "2c", "1/3", "2/3", 0]], "relaxed_in": "r²SCAN+rVV10", "starting_structure": "a calculated one from the Open Quantum Materials Database"}, "values": {"sites": {"Sb1": {"isomer_shift_mm_per_s": 1.49, "quadrupole_coupling_mm_per_s": 5.73, "Vzz_1e21_V_per_m2": -13.1, "asymmetry": 0, "Vzz_axis": "along c"}, "Sb2": {"isomer_shift_mm_per_s": 1.52, "quadrupole_coupling_mm_per_s": -0.9, "Vzz_1e21_V_per_m2": 2.04, "asymmetry": 0, "Vzz_axis": "along c"}}, "mean_isomer_shift_mm_per_s": 1.51}, "ground_state": {"method": "r²SCAN+rVV10", "program": "dft", "energy_above_hull_meV_per_atom": 0, "magnetic_order": "none"}, "notes_on_the_results": {"notes": ["By Löwdin's projections, Sb1's valence shell holds 1.65 s and 4.61 p electrons, of which the p orbital along the axis of Vzz holds 1.61 electrons, and the two across it 1.50 each on average; Sb2's valence shell holds 1.62 s and 4.47 p electrons, of which the p orbital along the axis of Vzz holds 1.47 electrons, and the two across it 1.50 each on average. These counts move charge from anions to cations, so they compare only between sites with like neighbours, and to about 0.03 electron. In our tests an imbalance of under 0.2 electron followed the gradient poorly. In a few test crystals an s electron was worth about −19 mm/s of shift, and a p electron +1."]}, "run_times": {"this_property": ["r²SCAN+rVV10 single point with electric field gradients (9 atoms, 200 k-points): 13 s on 4 vCPUs (AMD EPYC).", "r²SCAN+rVV10 single point (9 atoms, 200 k-points): 21 s on 4 vCPUs (AMD EPYC).", "Together these used 2.3 vCPU-minutes."]}}